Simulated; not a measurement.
{"formula": "YSc2B6", "space_group": "P6/mmm", "property": "optical response and colour of a metal", "method": {"name": "r²SCAN", "program": "dft", "known_error": "In our tests on 21 metals, its reflectance near 633 nm missed the measured one by 4 percentage points in the median, but by 19 to 28 in copper, TiN and AuAl₂, and in an earlier test by 38 in VN."}, "notes": ["The spectrum is that of independent particles, without local fields or spin–orbit coupling. The free electrons' damping isn't calculated, but taken as 0.1 eV. The transitions between bands are smeared by 0.1 eV, and their lifetimes, which would smooth peaks and dips, are left out.", "A reflectance is a flat surface's at normal incidence, and the colour is that of its mirror reflection in daylight. They and ε are means over polarisations. The film is free-standing and has that mean ε, and the sunlight is AM1.5G. The sphere is far smaller than the wavelength, and a value for a range is a mean over photon energy.", "The lowest plasmon is taken as the first energy at which ε₁ rises through zero with an ε₂ under 2, or under 5 if that zero is sharp. The strongest peak of energy loss can lie far higher."], "structure": {"cell": {"a": 5.542, "c": 3.65}, "sites": [["Y", "1a", 0, 0, 0], ["Sc", "2c", "1/3", "2/3", 0], ["B", "6k", 0.3391, 0, 0.5]], "relaxed_in": "r²SCAN", "starting_structure": "a calculated one from the Alexandria database"}, "values": {"unscreened_plasma_energy_of_free_electrons_eV": 5.1, "least_unscreened_plasma_energy_over_polarisations_eV": 4.91, "polarisation_of_plasmon_and_onset": "none, as they are those of the mean ε", "lowest_plasmon_eV": 1.35, "interband_onset_eV": null, "width_of_clear_window_above_plasmon_eV": 0.0, "reflectance_percent": {"450 nm": 39, "550 nm": 37, "633 nm": 36, "650 nm": 35}, "permittivity_at_633_nm": {"ε1": 7.2, "ε2": 8.3}, "interband_ε2": {"0.5 eV": 3.2, "0.75 eV": 1.0, "1 eV": 0.81, "1.25 eV": 1.4, "1.5 eV": 3.3, "2 eV": 8.2, "3 eV": 10, "5 eV": 7.6}, "colour_CIELAB": {"L*": 68, "a*": -2, "b*": -3, "C*": 4}, "sunlight_absorbed_by_an_opaque_piece_percent": 52, "daylight_through_a_10_nm_film_percent": 40, "width_of_hyperbolic_range_eV": 0.0, "absorption_of_a_small_sphere_in_water_um2_per_um3": {"400 to 700 nm": 14, "700 to 1350 nm": 14}, "mean_interband_ε2_from_800_to_2500_nm": 1.6}, "ground_state": {"method": "r²SCAN", "program": "dft", "energy_above_hull_meV_per_atom": 31, "magnetic_order": "none"}, "notes_on_the_results": {"notes": ["The free electrons' plasma energy is 5.10 eV (5.2 across c and 4.9 along c). With the transitions between bands, the lowest plasmon lies at 1.35 eV, where the mean ε₁ rises through zero and ε₂, with the free electrons' part, is 2.9. With such a loss a zero counts only if its width is under a fifth of its energy, and this one's width is 0.20 eV, which depends on the assumed damping.", "Up to 8 eV, the mean ε₂ of the transitions between bands has a local peak of 12 at 2.5 eV. It is already over 1 at 0.3 eV, the lowest energy that is looked at, so no onset is given. But it falls under 1 higher up. Counting only energies below 5 eV, it stays there longest from 0.77 eV, and that stretch ends at 1.13 eV. It is over 1 at the plasmon, so no clear window, in which it would stay under 1, opens there.", "At 633 nm, depending on the polarisation, it reflects 37% across c and 32% along c, a contrast of 6 points by the unrounded values.", "Between 0.5 and 5 eV, a small sphere of it in water absorbs with its most prominent peak at 1.23 eV, where its cross-section for each volume is 51 μm² per μm³ and ε is −3.2 + 1.7i for the polarisation that absorbs most. The sphere's plasmon needs ε₁ near −3.5 and a small ε₂.", "From 7.18 eV to 8 eV, the highest that is looked at, ε₁ is negative for one polarisation and positive for another, and that is the widest of several such stretches. But to count as hyperbolic it has to be larger in size than ε₂ in both, and no such range is 0.05 eV wide. Within that stretch it comes nearest at 7.72 eV, where ε is 2.4 + 8.1i across c and −1.8 + 6.7i along c."]}, "run_times": {"this_property": ["r²SCAN single point with independent-particle optics (9 atoms, 768 k-points, 75 bands, k·p interpolation between the k-points): 18 s on 4 vCPUs (AMD EPYC)."]}}